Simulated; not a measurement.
{"formula": "Rb2F13", "space_group": "P-1", "property": "band gap", "method": {"name": "HSE06, without phonons or spin–orbit coupling", "program": "dft", "known_error": "We have no test on such magnets, and in our tests on 44 magnetic insulators of 3d metals HSE06 missed the measured gap by 0.7 eV on average."}, "notes": ["The least direct gap is taken within one spin.", "Coordinates of k are in the reciprocal axes of the conventional cell.", "The remaining notes are on the crystal's structure and ground state.", "DFT overbinds the F₃⁻ ion. In our test of the free ion, F⁻ and F₂ bind by 1.03 eV in CCSD(T), but by 1.76 in r²SCAN and 1.24 in HSE06. So a crystal that holds it can seem more stable than it is, by about that difference for each ion. In our tests on three salts of Br₃⁻ and I₃⁻, which are measured from the solid halogens, r²SCAN and HSE06 differed by under 0.1 eV, against 0.6 to 0.7 for those of F₃⁻.", "r²SCAN can choose the wrong magnetic order, or give one to a crystal that really has none."], "caution": "The crystal's structure or ground state is in some doubt; see the notes after the results.", "values": {"band_gap_eV": 3.95, "gap_type": "indirect, but nearly direct", "valence_top_at": "zone-boundary point k = (0, 0.5, −0.5)", "conduction_bottom_at": "zone-boundary point k = (0.5, −0.5, 0)", "least_direct_gap_eV": 3.96, "least_direct_gap_at": "zone-boundary point k = (0.5, −0.5, 0)", "sizes_of_the_largest_moments_within_atomic_spheres_μB": {"F": 0.49}}, "structure": {"cell": {"a": 4.723, "b": 6.203, "c": 8.805, "alpha": 94.05, "beta": 103.18, "gamma": 106.26}, "sites": [["Rb", "2i", 0.4289, 0.9667, 0.7456], ["F", "1a", 0, 0, 0], ["F", "2i", 0.3327, 0.4409, 0.7854], ["F", "2i", 0.1349, -0.0002, 0.4307], ["F", "2i", 0.2025, 0.3856, 0.4129], ["F", "2i", 0.2094, 0.6169, 0.4098], ["F", "2i", 0.141, 0.7771, -0.0238], ["F", "2i", 0.6397, 0.5582, 0.8704]], "relaxed_in": "r²SCAN", "starting_structure": "a calculated one from the Alexandria database"}, "ground_state": {"method": "r²SCAN", "program": "dft", "energy_above_hull_meV_per_atom": 25, "band_gap_eV": 2.24, "magnetic_order": "ferromagnetic", "kind_of_order_is_decided_in_this_method": false}, "notes_on_the_results": {"notes": ["Both edges belong to the minority spin.", "The remaining notes are on the crystal's structure and ground state.", "The crystal's relaxation moved far from the starting structure.", "The magnetic order is undecided, since the lowest states are too close to rank with confidence."]}, "run_times": {"this_property": ["HSE06 single point with band energies (15 atoms, 32 k-points, bands at 4 k-points, spin-polarised): 15 s on 16 vCPUs (AMD EPYC)."]}}